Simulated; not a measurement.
{"material": "amorphous Zn₀.₆Hf₀.₄O₁.₄ on GaN", "family": "amorphous insulators on GaN and silicon carbide", "design": {"channel": "GaN", "host": "Zn", "guest": "Hf", "share": 0.4, "nitrogen": 0}, "what": "one periodic stack of amorphous Zn₀.₆Hf₀.₄O₁.₄ and GaN(0001), with two interfaces", "formula": "Ga120Hf20Zn30H18N120O79", "method": "Quenched from the melt with the learned potential PET-MAD, and partly relaxed in r²SCAN with the channel's inner planes held. The barriers use this stack's line-up, HSE06 edges for the channel, and dielectric-dependent PBE0 edges for the vibrating glass. The channel is two mirrored halves, whose backs are capped with hydrogen and face each other across a gap.", "check_against_measurements": {"summary": "Barriers for holes were compared with 18 photoemission values from three groups, mostly of simple oxides on GaN. A change of insulator within one group's values was 0.63 eV off, against 1.03 eV for predicting no change, but among the metal oxides alone it was hardly better than predicting no change. Barriers for electrons failed the same check (1.6 eV off, no better than no change), and oxynitrides, the interface's own dipole and the other properties are unchecked.", "properties": {"barrier for holes": {"bar": "missed, with an error in a change of 0.63 eV, where 0.5 was allowed and predicting no change gives 1.03", "least_change_taken_as_resolved": "0.65 eV"}}, "failed": {"barrier for electrons": "an error in a change of 1.63 eV, against a bar of 0.50 and 1.60 for predicting no change"}}, "known_limit": "Against 12 measured cases on GaN and SiC, ten of this method's conduction edges were within about 0.8 eV, as often high as low. MgO's was about 3 eV too low, and that of an oxide of Al and Ti 1.5 eV too high. So a change in the barrier for electrons between insulators was no better than predicting none.", "caveats": ["By our own rule, a cell is partly crystallised if its cations' strongest Bragg peak is over half a perfect crystal's. Glassy ones have 0.15 to 0.4 of it, and some lie between.", "The hybrid's gaps of these glasses can miss those of real films by about 2 eV either way. Silica's is 9.9 eV against a measured 8.9 (Afanas'ev and Stesmans, 2000), and MgO's barriers on GaN are 2.3 eV for holes and 0.1 for electrons, against a measured 1.2 and 2.8 (Supardan and colleagues, 2019)."], "against_photoemission": "This very pair wasn't compared. In the check's ZnO on GaN, the barrier for holes is 0.71 eV below one group's measured value. This design may miss by another amount.", "quench_ps": 13.8, "partly_crystallised": false, "strongest_bragg_peak_of_the_cations": 0.331, "barriers_ev": {"electrons": 0.738, "holes": 0.723}, "r2scan_gap_at_one_k_point_ev": 1.839, "largest_force_left_ev_angstrom": 0.071, "structure_from_learned_potential": {"lattice_angstrom": [[9.567, 5.524, 0.0], [-9.567, 5.524, 0.0], [0.0, 0.0, 48.883]], "sites_fractional": [["Ga", 0.9997, 0.495, 0.5722], ["Ga", 0.1663, 0.8308, 0.5741], ["Ga", 0.9991, 0.9968, 0.572], ["Ga", 0.1682, 0.3346, 0.575], ["Ga", 0.3308, 0.6656, 0.5762], ["Ga", 0.3326, 0.166, 0.5728], ["Ga", 0.4973, 0.4973, 0.5758], ["Ga", 0.6667, 0.8325, 0.5742], ["Ga", 0.5016, 0.0004, 0.5735], ["Ga", 0.6662, 0.3339, 0.5739], ["Ga", 0.8333, 0.6657, 0.5727], ["Ga", 0.8324, 0.1649, 0.5731], ["N", 0.1683, 0.6644, 0.5605], ["N", 0.3337, 0.9983, 0.5609], ["N", 0.1656, 0.167, 0.561], ["N", 0.3333, 0.5009, 0.562], ["N", 0.4989, 0.8312, 0.5619], ["N", 0.4993, 0.3353, 0.5606], ["N", 0.6639, 0.6646, 0.5617], ["N", 0.8304, 0.996, 0.5601], ["N", 0.6671, 0.1676, 0.5606], ["N", 0.8325, 0.4989, 0.5604], ["N", 0.0005, 0.8312, 0.56], ["N", 0.0009, 0.3282, 0.5603], ["Ga", 0.1677, 0.6666, 0.521], ["Ga", 0.3333, 0.9995, 0.5209], ["Ga", 0.1667, 0.1674, 0.5209], ["Ga", 0.3334, 0.5003, 0.5216], ["Ga", 0.4994, 0.8325, 0.5214], ["Ga", 0.5002, 0.3344, 0.521], ["Ga", 0.6657, 0.6661, 0.5212], ["Ga", 0.8325, 0.9992, 0.5205], ["Ga", 0.6668, 0.1671, 0.5208], ["Ga", 0.833, 0.4996, 0.5207], ["Ga", 0.0004, 0.8329, 0.5205], ["Ga", 0.0005, 0.3324, 0.5207], ["N", 0.0, 0.5, 0.5077], ["N", 0.1667, 0.8333, 0.5077], ["N", 0.0, 0.0, 0.5077], ["N", 0.1667, 0.3333, 0.5077], ["N", 0.3333, 0.6667, 0.5077], ["N", 0.3333, 0.1667, 0.5077], ["N", 0.5, 0.5, 0.5077], ["N", 0.6667, 0.8333, 0.5077], ["N", 0.5, 0.0, 0.5077], ["N", 0.6667, 0.3333, 0.5077], ["N", 0.8333, 0.6667, 0.5077], ["N", 0.8333, 0.1667, 0.5077], ["Ga", 0.0, 0.5, 0.4677], ["Ga", 0.1667, 0.8333, 0.4677], ["Ga", 0.0, 0.0, 0.4677], ["Ga", 0.1667, 0.3333, 0.4677], ["Ga", 0.3333, 0.6667, 0.4677], ["Ga", 0.3333, 0.1667, 0.4677], ["Ga", 0.5, 0.5, 0.4677], ["Ga", 0.6667, 0.8333, 0.4677], ["Ga", 0.5, 0.0, 0.4677], ["Ga", 0.6667, 0.3333, 0.4677], ["Ga", 0.8333, 0.6667, 0.4677], ["Ga", 0.8333, 0.1667, 0.4677], ["N", 0.1667, 0.6667, 0.4546], ["N", 0.3333, 1.0, 0.4546], ["N", 0.1667, 0.1667, 0.4546], ["N", 0.3333, 0.5, 0.4546], ["N", 0.5, 0.8333, 0.4546], ["N", 0.5, 0.3333, 0.4546], ["N", 0.6667, 0.6667, 0.4546], ["N", 0.8333, 1.0, 0.4546], ["N", 0.6667, 0.1667, 0.4546], ["N", 0.8333, 0.5, 0.4546], ["N", 0.0, 0.8333, 0.4546], ["N", 1.0, 0.3333, 0.4546], ["Ga", 0.1667, 0.6667, 0.4146], ["Ga", 0.3333, 1.0, 0.4146], ["Ga", 0.1667, 0.1667, 0.4146], ["Ga", 0.3333, 0.5, 0.4146], ["Ga", 0.5, 0.8333, 0.4146], ["Ga", 0.5, 0.3333, 0.4146], ["Ga", 0.6667, 0.6667, 0.4146], ["Ga", 0.8333, 1.0, 0.4146], ["Ga", 0.6667, 0.1667, 0.4146], ["Ga", 0.8333, 0.5, 0.4146], ["Ga", 0.0, 0.8333, 0.4146], ["Ga", 1.0, 0.3333, 0.4146], ["N", 0.0, 0.5, 0.4015], ["N", 0.1667, 0.8333, 0.4015], ["N", 0.0, 0.0, 0.4015], ["N", 0.1667, 0.3333, 0.4015], ["N", 0.3333, 0.6667, 0.4015], ["N", 0.3333, 0.1667, 0.4015], ["N", 0.5, 0.5, 0.4015], ["N", 0.6667, 0.8333, 0.4015], ["N", 0.5, 0.0, 0.4015], ["N", 0.6667, 0.3333, 0.4015], ["N", 0.8333, 0.6667, 0.4015], ["N", 0.8333, 0.1667, 0.4015], ["Ga", 0.0, 0.5, 0.3615], ["Ga", 0.1667, 0.8333, 0.3615], ["Ga", 0.0, 0.0, 0.3615], ["Ga", 0.1667, 0.3333, 0.3615], ["Ga", 0.3333, 0.6667, 0.3615], ["Ga", 0.3333, 0.1667, 0.3615], ["Ga", 0.5, 0.5, 0.3615], ["Ga", 0.6667, 0.8333, 0.3615], ["Ga", 0.5, 0.0, 0.3615], ["Ga", 0.6667, 0.3333, 0.3615], ["Ga", 0.8333, 0.6667, 0.3615], ["Ga", 0.8333, 0.1667, 0.3615], ["N", 0.1667, 0.6667, 0.3484], ["N", 0.3333, 1.0, 0.3484], ["N", 0.1667, 0.1667, 0.3484], ["N", 0.3333, 0.5, 0.3484], ["N", 0.5, 0.8333, 0.3484], ["N", 0.5, 0.3333, 0.3484], ["N", 0.6667, 0.6667, 0.3484], ["N", 0.8333, 1.0, 0.3484], ["N", 0.6667, 0.1667, 0.3484], ["N", 0.8333, 0.5, 0.3484], ["N", 0.0, 0.8333, 0.3484], ["N", 1.0, 0.3333, 0.3484], ["H", 0.3333, 1.0, 0.3275], ["H", 0.1667, 0.1667, 0.3275], ["H", 0.3333, 0.5, 0.3275], ["H", 0.5, 0.8333, 0.3275], ["H", 0.6667, 0.6667, 0.3275], ["H", 0.6667, 0.1667, 0.3275], ["H", 0.8333, 0.5, 0.3275], ["H", 0.0, 0.8333, 0.3275], ["H", 1.0, 0.3333, 0.3275], ["Ga", 0.0034, 0.5046, 0.9995], ["Ga", 0.1645, 0.8349, 0.9989], ["Ga", 0.0092, 0.012, 0.0015], ["Ga", 0.17, 0.3412, 0.0015], ["Ga", 0.3367, 0.6769, 0.9997], ["Ga", 0.3375, 0.1702, 0.0071], ["Ga", 0.498, 0.5065, 0.0005], ["Ga", 0.6749, 0.8368, 0.9991], ["Ga", 0.507, 0.0037, 0.9981], ["Ga", 0.6711, 0.3402, 1.0], ["Ga", 0.8355, 0.6703, 0.0002], ["Ga", 0.8351, 0.171, 0.0005], ["N", 0.1673, 0.6713, 0.0132], ["N", 0.3365, 0.0013, 0.0122], ["N", 0.1737, 0.1756, 0.0146], ["N", 0.3344, 0.5081, 0.0138], ["N", 0.5088, 0.8392, 0.0127], ["N", 0.5034, 0.3393, 0.013], ["N", 0.6691, 0.6696, 0.0131], ["N", 0.8388, 0.0062, 0.0132], ["N", 0.6673, 0.1717, 0.0129], ["N", 0.8368, 0.5055, 0.0134], ["N", 0.0012, 0.8397, 0.013], ["N", 0.0011, 0.337, 0.0134], ["Ga", 0.1667, 0.6667, 0.0528], ["Ga", 0.3338, 0.9977, 0.0533], ["Ga", 0.1661, 0.1677, 0.0546], ["Ga", 0.3337, 0.5017, 0.0533], ["Ga", 0.5015, 0.8338, 0.0525], ["Ga", 0.5026, 0.3361, 0.0538], ["Ga", 0.6674, 0.6677, 0.053], ["Ga", 0.8332, 0.0004, 0.0531], ["Ga", 0.6663, 0.1668, 0.0528], ["Ga", 0.8345, 0.5011, 0.0531], ["Ga", 0.0002, 0.8335, 0.053], ["Ga", 0.9997, 0.334, 0.0532], ["N", 0.0, 0.5, 0.0662], ["N", 0.1667, 0.8333, 0.0662], ["N", 0.0, 0.0, 0.0662], ["N", 0.1667, 0.3333, 0.0662], ["N", 0.3333, 0.6667, 0.0662], ["N", 0.3333, 0.1667, 0.0662], ["N", 0.5, 0.5, 0.0662], ["N", 0.6667, 0.8333, 0.0662], ["N", 0.5, 0.0, 0.0662], ["N", 0.6667, 0.3333, 0.0662], ["N", 0.8333, 0.6667, 0.0662], ["N", 0.8333, 0.1667, 0.0662], ["Ga", 0.0, 0.5, 0.1063], ["Ga", 0.1667, 0.8333, 0.1063], ["Ga", 0.0, 0.0, 0.1063], ["Ga", 0.1667, 0.3333, 0.1063], ["Ga", 0.3333, 0.6667, 0.1063], ["Ga", 0.3333, 0.1667, 0.1063], ["Ga", 0.5, 0.5, 0.1063], ["Ga", 0.6667, 0.8333, 0.1063], ["Ga", 0.5, 0.0, 0.1063], ["Ga", 0.6667, 0.3333, 0.1063], ["Ga", 0.8333, 0.6667, 0.1063], ["Ga", 0.8333, 0.1667, 0.1063], ["N", 0.1667, 0.6667, 0.1194], ["N", 0.3333, 1.0, 0.1194], ["N", 0.1667, 0.1667, 0.1194], ["N", 0.3333, 0.5, 0.1194], ["N", 0.5, 0.8333, 0.1194], ["N", 0.5, 0.3333, 0.1194], ["N", 0.6667, 0.6667, 0.1194], ["N", 0.8333, 1.0, 0.1194], ["N", 0.6667, 0.1667, 0.1194], ["N", 0.8333, 0.5, 0.1194], ["N", 0.0, 0.8333, 0.1194], ["N", 1.0, 0.3333, 0.1194], ["Ga", 0.1667, 0.6667, 0.1594], ["Ga", 0.3333, 1.0, 0.1594], ["Ga", 0.1667, 0.1667, 0.1594], ["Ga", 0.3333, 0.5, 0.1594], ["Ga", 0.5, 0.8333, 0.1594], ["Ga", 0.5, 0.3333, 0.1594], ["Ga", 0.6667, 0.6667, 0.1594], ["Ga", 0.8333, 1.0, 0.1594], ["Ga", 0.6667, 0.1667, 0.1594], ["Ga", 0.8333, 0.5, 0.1594], ["Ga", 0.0, 0.8333, 0.1594], ["Ga", 1.0, 0.3333, 0.1594], ["N", 0.0, 0.5, 0.1725], ["N", 0.1667, 0.8333, 0.1725], ["N", 0.0, 0.0, 0.1725], ["N", 0.1667, 0.3333, 0.1725], ["N", 0.3333, 0.6667, 0.1725], ["N", 0.3333, 0.1667, 0.1725], ["N", 0.5, 0.5, 0.1725], ["N", 0.6667, 0.8333, 0.1725], ["N", 0.5, 0.0, 0.1725], ["N", 0.6667, 0.3333, 0.1725], ["N", 0.8333, 0.6667, 0.1725], ["N", 0.8333, 0.1667, 0.1725], ["Ga", 0.0, 0.5, 0.2125], ["Ga", 0.1667, 0.8333, 0.2125], ["Ga", 0.0, 0.0, 0.2125], ["Ga", 0.1667, 0.3333, 0.2125], ["Ga", 0.3333, 0.6667, 0.2125], ["Ga", 0.3333, 0.1667, 0.2125], ["Ga", 0.5, 0.5, 0.2125], ["Ga", 0.6667, 0.8333, 0.2125], ["Ga", 0.5, 0.0, 0.2125], ["Ga", 0.6667, 0.3333, 0.2125], ["Ga", 0.8333, 0.6667, 0.2125], ["Ga", 0.8333, 0.1667, 0.2125], ["N", 0.1667, 0.6667, 0.2256], ["N", 0.3333, 1.0, 0.2256], ["N", 0.1667, 0.1667, 0.2256], ["N", 0.3333, 0.5, 0.2256], ["N", 0.5, 0.8333, 0.2256], ["N", 0.5, 0.3333, 0.2256], ["N", 0.6667, 0.6667, 0.2256], ["N", 0.8333, 1.0, 0.2256], ["N", 0.6667, 0.1667, 0.2256], ["N", 0.8333, 0.5, 0.2256], ["N", 0.0, 0.8333, 0.2256], ["N", 1.0, 0.3333, 0.2256], ["H", 0.3333, 1.0, 0.2465], ["H", 0.1667, 0.1667, 0.2465], ["H", 0.3333, 0.5, 0.2465], ["H", 0.5, 0.8333, 0.2465], ["H", 0.6667, 0.6667, 0.2465], ["H", 0.6667, 0.1667, 0.2465], ["H", 0.8333, 0.5, 0.2465], ["H", 0.0, 0.8333, 0.2465], ["H", 1.0, 0.3333, 0.2465], ["O", 0.0843, 0.493, 0.8608], ["O", 0.9444, 0.5683, 0.7606], ["O", 0.3627, 0.9941, 0.913], ["Zn", 0.4745, 0.4382, 0.7514], ["Zn", 0.3419, 0.141, 0.8946], ["Hf", 0.7, 0.426, 0.8883], ["Zn", 0.8592, 0.1088, 0.8908], ["O", 0.2749, 0.249, 0.9133], ["O", 0.5063, 0.9622, 0.7204], ["Zn", 0.6759, 0.4866, 0.6337], ["Zn", 0.1498, 0.2713, 0.7391], ["Hf", 0.4338, 0.3118, 0.8355], ["O", 0.1597, 0.8276, 0.7003], ["Hf", 0.0, 0.663, 0.6831], ["O", 0.3403, 0.668, 0.6152], ["O", 0.196, 0.905, 0.7568], ["O", 0.9678, 0.7941, 0.9137], ["Zn", 0.1119, 0.4667, 0.6348], ["Hf", 0.7909, 0.4674, 0.7345], ["O", 0.3396, 0.169, 0.6101], ["O", 0.4874, 0.2058, 0.8089], ["O", 0.8332, 0.1718, 0.7026], ["O", 0.0312, 0.7156, 0.8138], ["O", 0.3509, 0.4309, 0.8576], ["O", 0.685, 0.666, 0.6544], ["Zn", 0.1696, 0.2408, 0.7912], ["O", 0.8359, 0.6795, 0.9616], ["O", 0.6238, 0.7694, 0.715], ["O", 0.1951, 0.0022, 0.8713], ["O", 0.8447, 0.3993, 0.8133], ["O", 0.9821, 0.9863, 0.6094], ["O", 0.9497, 0.0373, 0.9161], ["Hf", 0.6349, 0.6227, 0.6949], ["O", 0.6413, 0.3265, 0.611], ["Hf", 0.9924, 0.1504, 0.6863], ["Hf", 0.6769, 0.0116, 0.6366], ["O", 0.1539, 0.8314, 0.9619], ["O", 0.0735, 0.3389, 0.8078], ["Zn", 0.286, 0.8105, 0.6369], ["Zn", 0.9889, 0.6358, 0.6234], ["O", 0.1792, 0.3449, 0.9643], ["O", 0.5184, 0.4463, 0.7137], ["Hf", 0.9043, 0.8832, 0.9427], ["Zn", 0.175, 0.863, 0.8959], ["O", 0.5137, 0.8482, 0.6589], ["Hf", 0.496, 0.6636, 0.6372], ["O", 0.8219, 0.1731, 0.9628], ["O", 0.0454, 0.0457, 0.9638], ["O", 0.6816, 0.0029, 0.9061], ["Zn", 0.89, 0.7584, 0.8786], ["Zn", 0.1286, 0.4796, 0.7112], ["Hf", 0.8238, 0.3298, 0.9407], ["O", 0.605, 0.5082, 0.9084], ["O", 0.828, 0.1377, 0.6103], ["O", 0.9831, 0.4946, 0.9619], ["O", 0.1737, 0.3391, 0.6141], ["Zn", 0.6508, 0.5155, 0.9477], ["O", 0.676, 0.3015, 0.7065], ["O", 0.7269, 0.8592, 0.9614], ["O", 0.6636, 0.8284, 0.6142], ["Zn", 0.3257, 0.9463, 0.7277], ["Zn", 0.6797, 0.1419, 0.7275], ["O", 0.6467, 0.4587, 0.7621], ["O", 0.5074, 0.2853, 0.8711], ["Zn", 0.2714, 0.5619, 0.7598], ["O", 0.0653, 0.3874, 0.7485], ["O", 0.4847, 0.3149, 0.657], ["O", 0.8378, 0.5768, 0.8635], ["Zn", 0.9489, 0.8049, 0.826], ["O", 0.1739, 0.6045, 0.7866], ["Hf", 0.9865, 0.4263, 0.7807], ["Zn", 0.6737, 0.9881, 0.9459], ["Zn", 0.0063, 0.6674, 0.942], ["Hf", 0.1837, 0.0032, 0.6789], ["O", 0.7609, 0.2939, 0.7605], ["O", 0.9949, 0.822, 0.6604], ["O", 0.4887, 0.5032, 0.6145], ["O", 0.9557, 0.4828, 0.7046], ["O", 0.1523, 0.8067, 0.6107], ["O", 0.6567, 0.1629, 0.6558], ["Zn", 0.3105, 0.2961, 0.6343], ["Zn", 0.3389, 0.5306, 0.9488], ["O", 0.0147, 0.1946, 0.8663], ["Zn", 0.5484, 0.0596, 0.9063], ["O", 0.141, 0.1456, 0.6577], ["O", 0.0812, 0.1181, 0.7627], ["O", 0.4911, 0.5108, 0.9633], ["O", 0.5187, 0.0097, 0.6117], ["Hf", 0.1057, 0.226, 0.9314], ["O", 0.3032, 0.646, 0.723], ["O", 0.8342, 0.9897, 0.6567], ["O", 0.5115, 0.9905, 0.9608], ["O", 0.8316, 0.6682, 0.6111], ["O", 0.3133, 0.4108, 0.7669], ["O", 0.978, 0.3037, 0.9171], ["O", 0.1347, 0.6371, 0.6574], ["O", 0.98, 0.2992, 0.6582], ["Hf", 0.8226, 0.3204, 0.6757], ["O", 0.1751, 0.7069, 0.9125], ["O", 0.9879, 0.4765, 0.6089], ["O", 0.1512, 0.3215, 0.7023], ["O", 0.3302, 0.9935, 0.6546], ["O", 0.4463, 0.6033, 0.676], ["O", 0.3261, 0.1108, 0.7083], ["O", 0.8175, 0.6279, 0.7077], ["Hf", 0.1495, 0.3579, 0.845], ["Zn", 0.325, 0.8487, 0.9448], ["Zn", 0.399, 0.4365, 0.8963], ["Hf", 0.0931, 0.5099, 0.9014], ["Hf", 0.4664, 0.7827, 0.7005], ["Zn", 0.1164, 0.7411, 0.7775], ["O", 0.6032, 0.4659, 0.8199], ["Hf", 0.4852, 0.1602, 0.6335], ["Zn", 0.098, 0.9859, 0.7414], ["O", 0.6796, 0.2585, 0.9091], ["O", 0.8953, 0.8852, 0.8515], ["Zn", 0.0078, 0.164, 0.6261], ["O", 0.8381, 0.4987, 0.6575], ["O", 0.8968, 0.495, 0.9117], ["O", 0.6823, 0.3629, 0.9623], ["O", 0.2525, 0.478, 0.9123], ["Hf", 0.664, 0.3578, 0.7953], ["Hf", 0.8605, 0.8383, 0.6358], ["O", 0.3353, 0.6883, 0.9625], ["Zn", 0.0756, 0.0599, 0.8565], ["Zn", 0.488, 0.2742, 0.6961], ["O", 0.0344, 0.0139, 0.7059], ["O", 0.2166, 0.2135, 0.8277], ["Zn", 0.9625, 0.5534, 0.8376]]}, "structure_after_r2scan": {"lattice_angstrom": [[9.567, 5.524, 0.0], [-9.567, 5.524, 0.0], [0.0, 0.0, 48.883]], "sites_fractional": [["Ga", 0.9982, 0.4934, 0.5724], ["Ga", 0.1651, 0.829, 0.5742], ["Ga", 0.9973, 0.9952, 0.5722], ["Ga", 0.1669, 0.3327, 0.5752], ["Ga", 0.3294, 0.6636, 0.5759], ["Ga", 0.3311, 0.1643, 0.5727], ["Ga", 0.4967, 0.4961, 0.5753], ["Ga", 0.665, 0.8307, 0.5742], ["Ga", 0.4995, 0.9985, 0.5735], ["Ga", 0.6641, 0.3317, 0.574], ["Ga", 0.8322, 0.6645, 0.5728], ["Ga", 0.8302, 0.1625, 0.573], ["N", 0.1668, 0.6626, 0.5605], ["N", 0.3322, 0.9968, 0.5608], ["N", 0.1642, 0.1655, 0.561], ["N", 0.332, 0.4989, 0.5619], ["N", 0.4976, 0.8296, 0.5618], ["N", 0.4977, 0.3334, 0.5605], ["N", 0.6633, 0.6637, 0.5615], ["N", 0.8289, 0.9944, 0.56], ["N", 0.6653, 0.1659, 0.5606], ["N", 0.8308, 0.4972, 0.5605], ["N", 0.9995, 0.8301, 0.5601], ["N", 0.9995, 0.3264, 0.5605], ["Ga", 0.1675, 0.6665, 0.521], ["Ga", 0.3331, 0.9993, 0.521], ["Ga", 0.1665, 0.1673, 0.521], ["Ga", 0.3331, 0.5001, 0.5216], ["Ga", 0.4994, 0.8324, 0.5214], ["Ga", 0.5001, 0.3341, 0.521], ["Ga", 0.6658, 0.6661, 0.5212], ["Ga", 0.8324, 0.9991, 0.5206], ["Ga", 0.6666, 0.167, 0.5209], ["Ga", 0.8328, 0.4995, 0.5208], ["Ga", 0.0003, 0.8328, 0.5206], ["Ga", 0.0004, 0.3322, 0.5209], ["N", 0.0, 0.5, 0.5077], ["N", 0.1667, 0.8333, 0.5077], ["N", 0.0, 0.0, 0.5077], ["N", 0.1667, 0.3333, 0.5077], ["N", 0.3333, 0.6667, 0.5077], ["N", 0.3333, 0.1667, 0.5077], ["N", 0.5, 0.5, 0.5077], ["N", 0.6667, 0.8333, 0.5077], ["N", 0.5, 0.0, 0.5077], ["N", 0.6667, 0.3333, 0.5077], ["N", 0.8333, 0.6667, 0.5077], ["N", 0.8333, 0.1667, 0.5077], ["Ga", 0.0, 0.5, 0.4677], ["Ga", 0.1667, 0.8333, 0.4677], ["Ga", 0.0, 0.0, 0.4677], ["Ga", 0.1667, 0.3333, 0.4677], ["Ga", 0.3333, 0.6667, 0.4677], ["Ga", 0.3333, 0.1667, 0.4677], ["Ga", 0.5, 0.5, 0.4677], ["Ga", 0.6667, 0.8333, 0.4677], ["Ga", 0.5, 0.0, 0.4677], ["Ga", 0.6667, 0.3333, 0.4677], ["Ga", 0.8333, 0.6667, 0.4677], ["Ga", 0.8333, 0.1667, 0.4677], ["N", 0.1667, 0.6667, 0.4546], ["N", 0.3333, 1.0, 0.4546], ["N", 0.1667, 0.1667, 0.4546], ["N", 0.3333, 0.5, 0.4546], ["N", 0.5, 0.8333, 0.4546], ["N", 0.5, 0.3333, 0.4546], ["N", 0.6667, 0.6667, 0.4546], ["N", 0.8333, 1.0, 0.4546], ["N", 0.6667, 0.1667, 0.4546], ["N", 0.8333, 0.5, 0.4546], ["N", 0.0, 0.8333, 0.4546], ["N", 1.0, 0.3333, 0.4546], ["Ga", 0.1667, 0.6667, 0.4146], ["Ga", 0.3333, 1.0, 0.4146], ["Ga", 0.1667, 0.1667, 0.4146], ["Ga", 0.3333, 0.5, 0.4146], ["Ga", 0.5, 0.8333, 0.4146], ["Ga", 0.5, 0.3333, 0.4146], ["Ga", 0.6667, 0.6667, 0.4146], ["Ga", 0.8333, 1.0, 0.4146], ["Ga", 0.6667, 0.1667, 0.4146], ["Ga", 0.8333, 0.5, 0.4146], ["Ga", 0.0, 0.8333, 0.4146], ["Ga", 1.0, 0.3333, 0.4146], ["N", 0.0, 0.5, 0.4015], ["N", 0.1667, 0.8333, 0.4015], ["N", 0.0, 0.0, 0.4015], ["N", 0.1667, 0.3333, 0.4015], ["N", 0.3333, 0.6667, 0.4015], ["N", 0.3333, 0.1667, 0.4015], ["N", 0.5, 0.5, 0.4015], ["N", 0.6667, 0.8333, 0.4015], ["N", 0.5, 0.0, 0.4015], ["N", 0.6667, 0.3333, 0.4015], ["N", 0.8333, 0.6667, 0.4015], ["N", 0.8333, 0.1667, 0.4015], ["Ga", 0.0, 0.5, 0.3615], ["Ga", 0.1667, 0.8333, 0.3615], ["Ga", 0.0, 0.0, 0.3615], ["Ga", 0.1667, 0.3333, 0.3615], ["Ga", 0.3333, 0.6667, 0.3615], ["Ga", 0.3333, 0.1667, 0.3615], ["Ga", 0.5, 0.5, 0.3615], ["Ga", 0.6667, 0.8333, 0.3615], ["Ga", 0.5, 0.0, 0.3615], ["Ga", 0.6667, 0.3333, 0.3615], ["Ga", 0.8333, 0.6667, 0.3615], ["Ga", 0.8333, 0.1667, 0.3615], ["N", 0.1667, 0.6667, 0.3484], ["N", 0.3333, 1.0, 0.3484], ["N", 0.1667, 0.1667, 0.3484], ["N", 0.3333, 0.5, 0.3484], ["N", 0.5, 0.8333, 0.3484], ["N", 0.5, 0.3333, 0.3484], ["N", 0.6667, 0.6667, 0.3484], ["N", 0.8333, 1.0, 0.3484], ["N", 0.6667, 0.1667, 0.3484], ["N", 0.8333, 0.5, 0.3484], ["N", 0.0, 0.8333, 0.3484], ["N", 1.0, 0.3333, 0.3484], ["H", 0.3333, 1.0, 0.3275], ["H", 0.1667, 0.1667, 0.3275], ["H", 0.3333, 0.5, 0.3275], ["H", 0.5, 0.8333, 0.3275], ["H", 0.6667, 0.6667, 0.3275], ["H", 0.6667, 0.1667, 0.3275], ["H", 0.8333, 0.5, 0.3275], ["H", 0.0, 0.8333, 0.3275], ["H", 1.0, 0.3333, 0.3275], ["Ga", 0.0024, 0.5026, 0.9994], ["Ga", 0.162, 0.8321, 0.9985], ["Ga", 0.0075, 0.0094, 0.0018], ["Ga", 0.1692, 0.3398, 0.0012], ["Ga", 0.3355, 0.6744, 0.9994], ["Ga", 0.3364, 0.1686, 0.0065], ["Ga", 0.4972, 0.5046, 0.0002], ["Ga", 0.6741, 0.8343, 0.9992], ["Ga", 0.5059, 0.001, 0.9977], ["Ga", 0.6705, 0.3375, 0.9997], ["Ga", 0.8333, 0.6664, 0.0001], ["Ga", 0.8346, 0.1687, 0.0003], ["N", 0.1667, 0.6698, 0.0131], ["N", 0.3352, 0.9993, 0.0118], ["N", 0.1725, 0.1737, 0.0145], ["N", 0.3337, 0.5063, 0.0137], ["N", 0.5078, 0.837, 0.0126], ["N", 0.5028, 0.3374, 0.0129], ["N", 0.6679, 0.6672, 0.0132], ["N", 0.8376, 0.0041, 0.0133], ["N", 0.6667, 0.1691, 0.0127], ["N", 0.8358, 0.5029, 0.0135], ["N", 0.9993, 0.837, 0.013], ["N", 0.0004, 0.3352, 0.0133], ["Ga", 0.1665, 0.6664, 0.0527], ["Ga", 0.3337, 0.9974, 0.053], ["Ga", 0.1661, 0.1677, 0.0544], ["Ga", 0.3335, 0.5016, 0.0532], ["Ga", 0.5013, 0.8335, 0.0524], ["Ga", 0.5025, 0.3359, 0.0536], ["Ga", 0.6672, 0.6674, 0.053], ["Ga", 0.833, 0.0003, 0.0531], ["Ga", 0.6663, 0.1666, 0.0526], ["Ga", 0.8343, 0.5008, 0.053], ["Ga", 0.9998, 0.8331, 0.0529], ["Ga", 0.9995, 0.3339, 0.053], ["N", 0.0, 0.5, 0.0662], ["N", 0.1667, 0.8333, 0.0662], ["N", 0.0, 0.0, 0.0662], ["N", 0.1667, 0.3333, 0.0662], ["N", 0.3333, 0.6667, 0.0662], ["N", 0.3333, 0.1667, 0.0662], ["N", 0.5, 0.5, 0.0662], ["N", 0.6667, 0.8333, 0.0662], ["N", 0.5, 0.0, 0.0662], ["N", 0.6667, 0.3333, 0.0662], ["N", 0.8333, 0.6667, 0.0662], ["N", 0.8333, 0.1667, 0.0662], ["Ga", 0.0, 0.5, 0.1063], ["Ga", 0.1667, 0.8333, 0.1063], ["Ga", 0.0, 0.0, 0.1063], ["Ga", 0.1667, 0.3333, 0.1063], ["Ga", 0.3333, 0.6667, 0.1063], ["Ga", 0.3333, 0.1667, 0.1063], ["Ga", 0.5, 0.5, 0.1063], ["Ga", 0.6667, 0.8333, 0.1063], ["Ga", 0.5, 0.0, 0.1063], ["Ga", 0.6667, 0.3333, 0.1063], ["Ga", 0.8333, 0.6667, 0.1063], ["Ga", 0.8333, 0.1667, 0.1063], ["N", 0.1667, 0.6667, 0.1194], ["N", 0.3333, 1.0, 0.1194], ["N", 0.1667, 0.1667, 0.1194], ["N", 0.3333, 0.5, 0.1194], ["N", 0.5, 0.8333, 0.1194], ["N", 0.5, 0.3333, 0.1194], ["N", 0.6667, 0.6667, 0.1194], ["N", 0.8333, 1.0, 0.1194], ["N", 0.6667, 0.1667, 0.1194], ["N", 0.8333, 0.5, 0.1194], ["N", 0.0, 0.8333, 0.1194], ["N", 1.0, 0.3333, 0.1194], ["Ga", 0.1667, 0.6667, 0.1594], ["Ga", 0.3333, 1.0, 0.1594], ["Ga", 0.1667, 0.1667, 0.1594], ["Ga", 0.3333, 0.5, 0.1594], ["Ga", 0.5, 0.8333, 0.1594], ["Ga", 0.5, 0.3333, 0.1594], ["Ga", 0.6667, 0.6667, 0.1594], ["Ga", 0.8333, 1.0, 0.1594], ["Ga", 0.6667, 0.1667, 0.1594], ["Ga", 0.8333, 0.5, 0.1594], ["Ga", 0.0, 0.8333, 0.1594], ["Ga", 1.0, 0.3333, 0.1594], ["N", 0.0, 0.5, 0.1725], ["N", 0.1667, 0.8333, 0.1725], ["N", 0.0, 0.0, 0.1725], ["N", 0.1667, 0.3333, 0.1725], ["N", 0.3333, 0.6667, 0.1725], ["N", 0.3333, 0.1667, 0.1725], ["N", 0.5, 0.5, 0.1725], ["N", 0.6667, 0.8333, 0.1725], ["N", 0.5, 0.0, 0.1725], ["N", 0.6667, 0.3333, 0.1725], ["N", 0.8333, 0.6667, 0.1725], ["N", 0.8333, 0.1667, 0.1725], ["Ga", 0.0, 0.5, 0.2125], ["Ga", 0.1667, 0.8333, 0.2125], ["Ga", 0.0, 0.0, 0.2125], ["Ga", 0.1667, 0.3333, 0.2125], ["Ga", 0.3333, 0.6667, 0.2125], ["Ga", 0.3333, 0.1667, 0.2125], ["Ga", 0.5, 0.5, 0.2125], ["Ga", 0.6667, 0.8333, 0.2125], ["Ga", 0.5, 0.0, 0.2125], ["Ga", 0.6667, 0.3333, 0.2125], ["Ga", 0.8333, 0.6667, 0.2125], ["Ga", 0.8333, 0.1667, 0.2125], ["N", 0.1667, 0.6667, 0.2256], ["N", 0.3333, 1.0, 0.2256], ["N", 0.1667, 0.1667, 0.2256], ["N", 0.3333, 0.5, 0.2256], ["N", 0.5, 0.8333, 0.2256], ["N", 0.5, 0.3333, 0.2256], ["N", 0.6667, 0.6667, 0.2256], ["N", 0.8333, 1.0, 0.2256], ["N", 0.6667, 0.1667, 0.2256], ["N", 0.8333, 0.5, 0.2256], ["N", 0.0, 0.8333, 0.2256], ["N", 1.0, 0.3333, 0.2256], ["H", 0.3333, 1.0, 0.2465], ["H", 0.1667, 0.1667, 0.2465], ["H", 0.3333, 0.5, 0.2465], ["H", 0.5, 0.8333, 0.2465], ["H", 0.6667, 0.6667, 0.2465], ["H", 0.6667, 0.1667, 0.2465], ["H", 0.8333, 0.5, 0.2465], ["H", 0.0, 0.8333, 0.2465], ["H", 1.0, 0.3333, 0.2465], ["O", 0.0789, 0.4759, 0.8607], ["O", 0.9312, 0.5512, 0.7607], ["O", 0.3551, 0.9852, 0.9135], ["Zn", 0.4633, 0.4217, 0.7523], ["Zn", 0.3325, 0.1333, 0.8963], ["Hf", 0.69, 0.4077, 0.8884], ["Zn", 0.8451, 0.0826, 0.8897], ["O", 0.2614, 0.2398, 0.9141], ["O", 0.4969, 0.95, 0.7201], ["Zn", 0.6713, 0.484, 0.6333], ["Zn", 0.1373, 0.2552, 0.7386], ["Hf", 0.4176, 0.2796, 0.8359], ["O", 0.1506, 0.8183, 0.7006], ["Hf", 0.9905, 0.6539, 0.6835], ["O", 0.3374, 0.6627, 0.6148], ["O", 0.1869, 0.8897, 0.7569], ["O", 0.9576, 0.7808, 0.9134], ["Zn", 0.1056, 0.4604, 0.6352], ["Hf", 0.7766, 0.4555, 0.7344], ["O", 0.3345, 0.1635, 0.6099], ["O", 0.4755, 0.1748, 0.8103], ["O", 0.824, 0.1622, 0.7024], ["O", 0.0195, 0.694, 0.8138], ["O", 0.3369, 0.4032, 0.8574], ["O", 0.6807, 0.6626, 0.6547], ["Zn", 0.1538, 0.2207, 0.7908], ["O", 0.8303, 0.6685, 0.9618], ["O", 0.6158, 0.76, 0.7145], ["O", 0.1918, 0.9955, 0.8715], ["O", 0.8305, 0.3782, 0.8134], ["O", 0.9755, 0.9823, 0.6095], ["O", 0.9355, 0.0208, 0.9169], ["Hf", 0.6249, 0.6121, 0.6949], ["O", 0.6353, 0.3212, 0.611], ["Hf", 0.9815, 0.1385, 0.6863], ["Hf", 0.6686, 0.0046, 0.6366], ["O", 0.1451, 0.8249, 0.9615], ["O", 0.0613, 0.3209, 0.8077], ["Zn", 0.2834, 0.8046, 0.6372], ["Zn", 0.9871, 0.6337, 0.624], ["O", 0.1778, 0.3397, 0.9641], ["O", 0.5155, 0.437, 0.7147], ["Hf", 0.9014, 0.8701, 0.9434], ["Zn", 0.171, 0.8537, 0.895], ["O", 0.5055, 0.8393, 0.659], ["Hf", 0.4907, 0.6561, 0.637], ["O", 0.8242, 0.1652, 0.9624], ["O", 0.0426, 0.038, 0.964], ["O", 0.6701, 0.9857, 0.9058], ["Zn", 0.8751, 0.7356, 0.8787], ["Zn", 0.1185, 0.4672, 0.7113], ["Hf", 0.8243, 0.3231, 0.9405], ["O", 0.5975, 0.4929, 0.9082], ["O", 0.8187, 0.1305, 0.6101], ["O", 0.9804, 0.4884, 0.9621], ["O", 0.1688, 0.3331, 0.6143], ["Zn", 0.6453, 0.5047, 0.9473], ["O", 0.6668, 0.2914, 0.7065], ["O", 0.7258, 0.8522, 0.9618], ["O", 0.6581, 0.8231, 0.6141], ["Zn", 0.3169, 0.9333, 0.7277], ["Zn", 0.6714, 0.1302, 0.7277], ["O", 0.633, 0.4373, 0.7631], ["O", 0.4996, 0.2647, 0.8718], ["Zn", 0.2605, 0.5447, 0.7596], ["O", 0.0516, 0.3701, 0.7482], ["O", 0.4738, 0.3066, 0.6574], ["O", 0.8246, 0.5556, 0.8629], ["Zn", 0.934, 0.7804, 0.8258], ["O", 0.1621, 0.5868, 0.7862], ["Hf", 0.9737, 0.4096, 0.7805], ["Zn", 0.6717, 0.9787, 0.9456], ["Zn", 0.0017, 0.6567, 0.9407], ["Hf", 0.1758, 0.9938, 0.679], ["O", 0.7482, 0.2759, 0.7604], ["O", 0.9888, 0.8139, 0.6604], ["O", 0.4917, 0.5029, 0.6138], ["O", 0.9468, 0.4731, 0.7047], ["O", 0.1513, 0.8033, 0.6107], ["O", 0.6497, 0.1567, 0.6556], ["Zn", 0.2972, 0.2812, 0.6352], ["Zn", 0.3368, 0.5255, 0.948], ["O", 0.9997, 0.1731, 0.8657], ["Zn", 0.5406, 0.0473, 0.9071], ["O", 0.1313, 0.134, 0.6577], ["O", 0.068, 0.1005, 0.7619], ["O", 0.4888, 0.5056, 0.9631], ["O", 0.5122, 0.0046, 0.6117], ["Hf", 0.092, 0.2061, 0.9333], ["O", 0.2948, 0.6333, 0.723], ["O", 0.8265, 0.9834, 0.6567], ["O", 0.509, 0.9836, 0.9605], ["O", 0.8292, 0.666, 0.6111], ["O", 0.2992, 0.3919, 0.7665], ["O", 0.9852, 0.301, 0.9179], ["O", 0.1269, 0.6307, 0.6574], ["O", 0.9713, 0.29, 0.6579], ["Hf", 0.815, 0.3127, 0.6758], ["O", 0.1672, 0.6987, 0.9122], ["O", 0.9852, 0.4742, 0.6089], ["O", 0.142, 0.31, 0.7019], ["O", 0.3243, 0.9885, 0.6548], ["O", 0.4385, 0.5923, 0.6757], ["O", 0.3145, 0.0994, 0.7092], ["O", 0.8081, 0.6176, 0.7081], ["Hf", 0.137, 0.3356, 0.8446], ["Zn", 0.318, 0.8405, 0.9445], ["Zn", 0.3919, 0.4288, 0.8957], ["Hf", 0.0955, 0.5023, 0.9009], ["Hf", 0.457, 0.771, 0.7005], ["Zn", 0.1072, 0.725, 0.7772], ["O", 0.5813, 0.4349, 0.8197], ["Hf", 0.4796, 0.1561, 0.6337], ["Zn", 0.0913, 0.9717, 0.7408], ["O", 0.6779, 0.2448, 0.9096], ["O", 0.8852, 0.8643, 0.8514], ["Zn", 0.998, 0.1602, 0.6263], ["O", 0.8306, 0.4915, 0.6574], ["O", 0.8932, 0.4837, 0.9114], ["O", 0.6805, 0.3543, 0.9621], ["O", 0.2678, 0.4951, 0.9105], ["Hf", 0.6483, 0.3293, 0.7954], ["Hf", 0.856, 0.8342, 0.6359], ["O", 0.3306, 0.6823, 0.9623], ["Zn", 0.0641, 0.04, 0.8556], ["Zn", 0.4762, 0.2631, 0.6964], ["O", 0.0239, 0.0023, 0.7057], ["O", 0.2012, 0.1885, 0.827], ["Zn", 0.9526, 0.5313, 0.8376]]}, "definitions": "The barrier for holes is the channel's valence edge less the insulator's, and that for electrons is the insulator's conduction edge less the channel's. By our own rule, the glass's valence edge passes over one filled level for every 20 anions, which in oxides usually puts it 0.2 to 0.7 eV under the highest, and with nitrogen can put it further. Its conduction edge passes over up to as many empty levels that are spread over fewer than ten atoms.", "run_times": ["r²SCAN and HSE06 on the channel's crystal (4 atoms): 11 s on 16 vCPUs (Intel Xeon).", "melt, quench and vibrations of the glass with PET-MAD, 6 runs (120 atoms): 1,424 to 3,411 s each on 4 vCPUs (AMD EPYC, Intel Xeon).", "r²SCAN relaxation of the glass in the DFT code, 6 runs (120 atoms): 256 to 557 s each on 16 vCPUs (AMD EPYC, Intel Xeon).", "levels of the glass in the DFT code, once with HSE06 and twice with dielectric-dependent PBE0, 6 runs (120 atoms): 662 to 1,218 s each on 16 vCPUs (AMD EPYC, Intel Xeon).", "melt and quench of the insulator on the channel with PET-MAD, 10 runs (297 atoms): 763 to 1,888 s each on 16 vCPUs (AMD EPYC, Intel Xeon).", "r²SCAN relaxation of the stack in the DFT code, 10 runs (387 atoms): 514 to 1,544 s each on 16 vCPUs (AMD EPYC, Intel Xeon)."]}